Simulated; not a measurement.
{"formula": "ScFe4B4", "space_group": "P4_2/n", "property": "relaxed structure and formation energy", "method": {"name": "r²SCAN", "program": "dft", "known_error": "On magnetic metals in our tests, it missed measured formation enthalpies by 0.08 eV per atom and volumes by 2% on average. Its competing phases and elements may have used any of our builds. Put on one zero, their energies agreed within 0.13 meV per atom in nine of ten, but about one magnetic run in fifty ended in another state."}, "notes": ["A learned potential took the relaxation's first steps, and DFT finished it. No distortion of lower symmetry was looked for, except any that an order of spins or orbitals brings, so the crystal may be unstable against one.", "The hull is built from a list of measured and predicted phases of these elements, in the same method. Most of those were relaxed by a learned potential and then loosely by DFT, which in a few left the potential's cell as it was.", "In our tests the cohesive energies of 22 transition metals missed by 0.4 eV per atom on average, and a compound carries its elements' errors in proportion.", "The states at the Fermi level are averaged over about 0.1 eV.", "The formation energy is relative to hcp Sc (ferromagnetic in r²SCAN, unlike the real metal; the moments lower that metal by about 40 meV per Sc atom), ferromagnetic bcc Fe and α-rhombohedral B.", "Our list of phases has no other structure of this formula, so none was compared.", "r²SCAN puts the magnetic metals Cr, Fe and Co too low in energy beside many of their compounds, so one that has been made can seem unstable, most of all where that element is among its competing phases. In our tests, the formation energies of CoSb, Co₂P, Zr₂Co, HfCo₂, FeGe, FeSi and Cr₃Si lay about 0.1 to 0.2 eV per atom above measured ones, but those of Pt's alloys with Cr or Fe (CrPt₃, FePt, FePt₃ and Fe₃Pt) lay about as far below.", "r²SCAN can give a metal moments that are too large, or that the real one lacks, and can choose the wrong order."], "structure": {"origin_choice": 2, "cell": {"a": 6.82, "c": 3.89}, "sites": [["Sc", "2a", 0.25, 0.25, 0.25], ["Fe", "8g", 0.1174, 0.6262, 0.1309], ["B", "8g", 0.0603, 0.9226, 0.1367]], "relaxed_in": "r²SCAN", "before_relaxation": {"source": "a calculated one from the Alexandria database", "space_group": "P4_2/n", "origin_choice": 2, "cell": {"a": 6.786, "c": 3.854}, "sites": [["Sc", "2a", 0.25, 0.25, 0.25], ["Fe", "8g", 0.1195, 0.6294, 0.1366], ["B", "8g", 0.059, 0.9213, 0.1404]]}}, "values": {"formation_energy_eV_per_atom": -0.332, "energy_above_hull_meV_per_atom": 131, "cohesive_energy_eV_per_atom": 5.6, "band_gap_eV": 0.0, "states_at_fermi_level_per_eV_per_atom": 0.38, "unenhanced_sommerfeld_coefficient_mJ_per_K2_per_mol_of_atoms": 0.9, "density_g_per_cm3": 5.72, "volume_Å3_per_atom": 10.05, "magnetic_order": "antiferromagnetic", "kind_of_order_is_decided_in_this_method": true, "net_moment_μB_per_formula_unit": 0.0, "dimensions_of_bonding": 3, "is_polar": false, "nearest_neighbours_Å": {"B–B": 1.71, "Fe–B": 1.99, "Sc–B": 2.62}, "neighbours": {"Sc": "8 B (4 at 2.62 and 4 at 2.85 Å) and 8 Fe (4 at 2.76 and 4 at 3.03 Å) [4 more B at 3.40 Å]", "Fe": "5 B at 1.99 to 2.22 Å, 6 Fe (1 at 2.47, 1 at 2.56 and 4 at 2.62 Å) and 2 Sc at 2.76 and 3.03 Å", "B": "1 B at 1.71 Å, 5 Fe at 1.99 to 2.22 Å and 2 Sc at 2.62 and 2.85 Å"}, "shortest_distances_of_other_pairs_Å": {"Sc–Sc": 3.89}, "lowest_mixture_of_other_formulas": [{"formula": "Sc2FeB6", "space_group": "Pbam", "share_of_atoms": 0.5, "formation_energy_eV_per_atom": -0.764, "structure_is_from": "OQMD"}, {"formula": "Fe2B", "space_group": "I4/mcm", "share_of_atoms": 0.333, "formation_energy_eV_per_atom": -0.243, "structure_is_from": "the Materials Project"}, {"formula": "Fe", "share_of_atoms": 0.167}], "energy_above_that_mixture_meV_per_atom": 131}, "notes_on_the_results": {"notes": ["The relaxed crystal is itself among the listed phases, one from Alexandria."]}, "run_times": {"relaxation_and_ground_state": ["The learned potential PET-OMat, first guess at the structure, which DFT may not use (18 atoms): 8 s on 4 vCPUs (Intel Xeon).", "r²SCAN single point, 3 runs (18 atoms): from 10 s (180 k-points, light settings) to 16 s (48 k-points, spin-polarised) on 4 vCPUs (AMD EPYC), summing to 42 s.", "r²SCAN single point, 37 runs (spin-polarised): from 7 s to 1.9 min (both of those: 18 atoms, 180 k-points, light settings) on 16 vCPUs, summing to 17 min.", "r²SCAN relaxation, 11 runs: from 14 s (18 atoms, 216 k-points, 7 steps) to 76 s (36 atoms, 108 k-points, spin-polarised, 9 steps) on 16 vCPUs, summing to 6.2 min.", "r²SCAN single point, 3 runs (18 atoms, 180 k-points, spin-polarised, light settings): 6.2 to 7.5 min each on 16 vCPUs (AMD EPYC), summing to 21 min.", "r²SCAN single point with band energies (36 atoms, 256 k-points, bands at 107 k-points, spin-polarised): 83 s on 16 vCPUs (AMD EPYC).", "Together these used 12 vCPU-hours."]}}